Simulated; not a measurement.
{"formula": "Mg2Pt5Sn", "space_group": "Pbam", "property": "relaxed structure and formation energy", "method": {"name": "r²SCAN", "program": "our DFT code", "known_error": "On alloys and other crystals with few anions or none in our tests, it missed measured formation enthalpies by 0.05 eV per atom and volumes by 1.5% on average. Its competing phases and elements may have used any of our builds. Put on one zero, their energies agreed within 0.13 meV per atom in nine of ten, but about one magnetic run in fifty ended in another state."}, "notes": ["A learned potential took the relaxation's first steps, and DFT finished it. No distortion of lower symmetry was looked for, except any that an order of spins or orbitals brings, so the crystal may be unstable against one.", "The values with spin–orbit coupling rest on a further run, with no atom moved. All the others leave it out. In our tests on six compounds, our DFT code and VASP differed by 0.01 eV per atom on average in the coupling's effect on the formation energy.", "The hull is built from a list of measured and predicted phases of these elements, in the same method. Most of those were relaxed by a learned potential and then loosely by DFT, which in a few left the potential's cell as it was.", "In our tests the cohesive energies of 22 transition metals missed by 0.4 eV per atom on average, and a compound carries its elements' errors in proportion.", "The states at the Fermi level are averaged over about 0.1 eV.", "A label such as Pt1 counts that element's sites, in the structure's order.", "The formation energy is relative to hcp Mg, fcc Pt and grey Sn.", "Our list of phases has no other structure of this formula, so none was compared.", "r²SCAN puts grey tin, the reference for Sn, about 0.1 eV per atom too far below white tin, the metal (against the real difference in Mehl et al., arXiv:2010.07168). So a metal's formation energy can be about 0.1 eV too high for each Sn atom, as our fit to measured intermetallics also finds, with a wide scatter. That changes its energy above the hull only where elemental Sn is a competing phase."], "values": {"formation_energy_eV_per_atom": -0.747, "energy_above_hull_meV_per_atom": 0, "cohesive_energy_eV_per_atom": 5.13, "band_gap_eV": 0.0, "states_at_fermi_level_per_eV_per_atom": 0.13, "unenhanced_sommerfeld_coefficient_mJ_per_K2_per_mol_of_atoms": 0.32, "density_g_per_cm3": 14.99, "volume_Å3_per_atom": 15.83, "magnetic_order": "none", "formation_energy_with_spin_orbit_eV_per_atom": -0.707, "band_gap_with_spin_orbit_eV": 0.0, "states_at_fermi_level_with_spin_orbit_per_eV_per_atom": 0.14, "dimensions_of_bonding": 3, "is_polar": false, "nearest_neighbours_Å": {"Mg–Pt": 2.69, "Pt–Sn": 2.71}, "neighbours": {"Mg": "10 Pt at 2.69 to 2.94 Å and 2 Sn at 3.07 Å [cuboctahedron]", "Pt1": "4 Mg at 2.79 Å, 2 Sn at 2.80 Å and 6 Pt (2 at 2.82 and 4 at 2.88 Å) [cuboctahedron]", "Pt2": "4 Mg at 2.69 to 2.94 Å, 2 Sn at 2.71 Å and 6 Pt (4 at 2.88 and 2 at 2.90 Å) [cuboctahedron]", "Pt3": "1 Sn at 2.73 Å, 4 Mg (2 at 2.75 and 2 at 2.77 Å) and 7 Pt at 2.80 to 2.90 Å", "Sn": "8 Pt (4 at 2.71, 2 at 2.73 and 2 at 2.80 Å) and 4 Mg at 3.07 Å [cuboctahedron]"}, "shortest_distances_of_other_pairs_Å": {"Mg–Mg": 3.71}, "lowest_mixture_of_other_formulas": [{"formula": "MgPt3", "space_group": "Pm-3m", "share_of_atoms": 0.5, "formation_energy_eV_per_atom": -0.625, "structure_is_from": "the Materials Project"}, {"formula": "MgPt", "space_group": "P4/mmm", "share_of_atoms": 0.25, "formation_energy_eV_per_atom": -0.912, "structure_is_by_analogy": true}, {"formula": "PtSn", "space_group": "P6_3/mmc", "share_of_atoms": 0.25, "formation_energy_eV_per_atom": -0.607, "structure_is_from": "the Materials Project"}], "energy_above_that_mixture_meV_per_atom": -55}, "structure": {"cell": {"a": 5.607, "b": 11.052, "c": 4.087}, "sites": [["Mg", "4g", 0.197, 0.1399, 0], ["Pt", "2b", 0, 0, 0.5], ["Pt", "4g", 0.2192, 0.3841, 0], ["Pt", "4h", 0.0435, 0.7462, 0.5], ["Sn", "2d", 0, 0.5, 0.5]], "relaxed_in": "r²SCAN", "before_relaxation": {"source": "a calculated one from the Alexandria database", "space_group": "Pbam", "cell": {"a": 5.642, "b": 11.129, "c": 4.133}, "sites": [["Mg", "4g", 0.1975, 0.1397, 0], ["Pt", "2b", 0, 0, 0.5], ["Pt", "4g", 0.2189, 0.3843, 0], ["Pt", "4h", 0.0437, 0.7464, 0.5], ["Sn", "2d", 0, 0.5, 0.5]]}}, "notes_on_the_results": {"notes": ["The relaxed crystal is itself among the listed phases, one from Alexandria.", "No lower state came from starting with parallel spins.", "Its electrons could fill whole bands, but these overlap the next by at least 0.79 eV."]}, "run_times": {"relaxation_and_ground_state": ["The learned potential PET-MAD, first guess at the structure, which DFT may not use (16 atoms): 11 s on 4 vCPUs (AMD EPYC).", "Our DFT code, r²SCAN single point, 2 runs (16 atoms): 18 s (32 k-points, spin-polarised) and 18 s (140 k-points, light settings) on 4 vCPUs (AMD EPYC).", "Our DFT code, r²SCAN single point, 3 runs (16 atoms): from 12 s (378 k-points) to 15 s (140 k-points, spin-polarised, light settings) on 16 vCPUs (AMD EPYC), summing to 40 s.", "Our DFT code, r²SCAN relaxation (16 atoms, 168 k-points, 5 steps): 14 s on 16 vCPUs (AMD EPYC).", "Our DFT code, r²SCAN single point with band energies (16 atoms, 180 k-points, bands at 170 k-points): 26 s on 16 vCPUs (AMD EPYC).", "Our DFT code, r²SCAN single point with density of states (16 atoms, 105 k-points, 840-point k-mesh for the density of states): 19 s on 16 vCPUs (AMD EPYC).", "Our DFT code, r²SCAN+SOC single point with density of states (16 atoms, 105 k-points, 840-point k-mesh for the density of states): 73 s on 16 vCPUs (AMD EPYC).", "Together these used 49 vCPU-minutes."]}}